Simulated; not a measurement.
{"material": "HfO2 with Al on 6.25% of the cation sites and compensating vacancies on 1.56% of the O sites, with the dopants in quasi-random arrangement 3, stress-free", "wanted": "its permittivity, stiffness and piezoelectric constants", "series": ["HfO2 with 2 Al on cation sites and 1 anion vacancy, in a cell of 32 formula units, stress-free: the dopants' arrangement changes", "HfO2 with 2 X on cation sites and 1 anion vacancy, in a cell of 32 formula units, with the dopants in quasi-random arrangement 3, stress-free: the element X changes", "HfO2 with 2n Al on cation sites and n anion vacancies, in a cell of 32 formula units, with the dopants in quasi-random arrangement 3, stress-free: the number n changes"], "method": "Plane-wave PAW DFT in our DFT code, at 0 K, in a neutral periodic cell of 32 formula units, Hf30Al2O63, with a smooth cutoff centred at 570 eV (510 in HSE06). Structures were searched with the learned potential PET-MAD, and relaxed on the forces of r²SCAN+rVV10. The cations are in one fixed quasi-random arrangement. Vacancies and guest anions are on the lowest sites that a search of each stress-free phase found. The search for the tetragonal phase leans against forms in which Hf and Zr lose their eighth bond, so such a form can lie lower. The cell's edges are relaxed and its angles held, but for the monoclinic one. Values in r²SCAN, PBEsol, LDA and HSE06 are each relaxed again in that functional, on its own lattice. Gaps are between the last filled and the first empty level on four k-points that include Γ, after a search for lower electronic states. Optical permittivities and Born charges are by perturbation theory, on k-points that our DFT code refines. The ions' harmonic response, the stiffness and the Berry phases are by finite differences on the k-point (¼, ¼, ¼), and in HSE06 on those four points.", "definitions": "Permittivities are relative and at fixed strain, stiffnesses are at fixed field, and piezoelectric constants are the proper ones. All are those of one domain, with no part from moving walls, hopping defects or a change of phase. Axes 1, 2 and 3 are x, y and z, which lie along or near each cell's a, b and c. In the polar phase a is the long axis, and c points along the polarisation as counted from the fluorite structure. The tetragonal phase has a cell like the fluorite's, and its fourfold axis is that of its largest shift, which is usually a. d33f is along c, with the plane across it clamped. A mean is a third of the trace. The effective polar frequency is that at which one vibration with all the Born charges' strength would give the ions' part of the permittivity. The shifts are means along axis 3, for a field or a strain along it, and linearity is tested only there. Coordinations are Hoppe's effective ones.", "known_errors": ["Mean errors of r²SCAN+rVV10 against measurements at room temperature, with marks that were set beforehand: monoclinic and polar fluorites' static permittivity, 17% on 4 values (mark 25%); bulk yttria-stabilised zirconia's static permittivity, 21% on 4 values (mark 20%) and 44% on 1 change with doping, which misses; doped tetragonal and cubic films' static permittivity, 41% on 6 values (mark 25%), which misses; yttria-stabilised zirconia's optical permittivity, 9% on 1 value (mark 10%).", "For HfO2 and its alloys alone, the sizes were off by these amounts: static permittivity −31 to +145% (8 values).", "For ZrO2 and its alloys alone, the sizes were off by these amounts: static permittivity −11 to +27% (6 values); optical permittivity +9% (1 value).", "Laboratories differ by up to about half on these permittivities. Stiffnesses, piezoelectric constants, strained films and uncompensated vacancies weren't checked against measurements.", "Against denser k-meshes, in one or two doped cells, the semilocal permittivities, stiffnesses and e33 moved by 0.2% at most, and the shears' e by under 2%, but the one k-point splits tetragonal HfO2's two equal principal values by up to 6%.", "In 16 polar cells VASP, along our DFT code's patterns of shifts, differed on average by 2.9% in the ions' part of ε33, 3.7% in e33 and 0.6% in C33.", "In 3 doped hafnias, the standard deviation between two or three quasi-random arrangements was 0 to 2% in the monoclinic phase's mean static permittivity, 1 to 5% in the polar one's, 18 to 39% in the tetragonal one's and 7 to 43% in e33.", "In 5 doped zirconias, the standard deviation between two or three quasi-random arrangements was 0 to 1% in the monoclinic phase's mean static permittivity, 1 to 10% in the polar one's, 2 to 7% in the tetragonal one's and 3 to 32% in e33."], "doubts": ["Some of these results are doubtful; see the notes after them."], "phases": {"polar orthorhombic (Pca2₁)": {"mean_static_permittivity": {"r²SCAN+rVV10": 21.8, "r²SCAN": 22.4, "PBEsol": 23.1, "LDA": 21.8, "HSE06": 21.7}, "static_permittivity_11_22_33": {"r²SCAN+rVV10": [18.7, 22.4, 24.3], "r²SCAN": [18.9, 23.3, 24.9], "PBEsol": [19.9, 24.1, 25.2], "LDA": [19.1, 22.9, 23.4], "HSE06": [18.3, 22.4, 24.4]}, "mean_optical_permittivity": {"r²SCAN+rVV10": 4.63, "r²SCAN": 4.6, "PBEsol": 5.03, "LDA": 5.05, "HSE06": 4.33}, "e33_C_per_m2": {"r²SCAN+rVV10": -1.69, "r²SCAN": -1.55, "PBEsol": -1.62, "LDA": -1.55, "HSE06": -1.56}, "e31_C_per_m2": {"r²SCAN+rVV10": -2.21, "r²SCAN": -2.48, "PBEsol": -2.07, "LDA": -1.48, "HSE06": -2.48}, "e32_C_per_m2": {"r²SCAN+rVV10": -1.59, "r²SCAN": -1.62, "PBEsol": -1.49, "LDA": -1.32, "HSE06": -1.55}, "e15_C_per_m2": {"r²SCAN+rVV10": -0.32, "r²SCAN": -0.36, "PBEsol": -0.32, "LDA": -0.2, "HSE06": -0.37}, "e24_C_per_m2": {"r²SCAN+rVV10": 0.55, "r²SCAN": 0.58, "PBEsol": 0.6, "LDA": 0.65, "HSE06": 0.5}, "d33_pm_per_V": {"r²SCAN+rVV10": -2.6, "r²SCAN": -2.0, "PBEsol": -2.7, "LDA": -2.7, "HSE06": -2.1}, "d31_pm_per_V": {"r²SCAN+rVV10": -5.7, "r²SCAN": -7.0, "PBEsol": -5.3, "LDA": -2.7, "HSE06": -7.2}, "d32_pm_per_V": {"r²SCAN+rVV10": -1.4, "r²SCAN": -1.4, "PBEsol": -1.3, "LDA": -1.4, "HSE06": -1.2}, "d15_pm_per_V": {"r²SCAN+rVV10": -4.9, "r²SCAN": -5.6, "PBEsol": -5.2, "LDA": -2.8, "HSE06": -6.0}, "d24_pm_per_V": {"r²SCAN+rVV10": 6.6, "r²SCAN": 7.0, "PBEsol": 7.7, "LDA": 7.9, "HSE06": 6.0}, "d33f_pm_per_V": {"r²SCAN+rVV10": -4.39, "r²SCAN": -3.92, "PBEsol": -4.41, "LDA": -3.93, "HSE06": -3.89}, "C11_C22_C33_GPa": {"r²SCAN+rVV10": [339, 397, 400], "r²SCAN": [314, 393, 401], "PBEsol": [334, 380, 383], "LDA": [382, 402, 404], "HSE06": [305, 398, 404]}, "C23_C13_C12_GPa": {"r²SCAN+rVV10": [130, 94, 128], "r²SCAN": [129, 86, 117], "PBEsol": [127, 96, 128], "LDA": [139, 120, 151], "HSE06": [129, 81, 114]}, "C44_C55_C66_GPa": {"r²SCAN+rVV10": [83, 70, 111], "r²SCAN": [84, 65, 108], "PBEsol": [78, 66, 107], "LDA": [82, 77, 114], "HSE06": [85, 62, 106]}, "Hill_bulk_and_shear_moduli_GPa": {"r²SCAN+rVV10": [202, 101], "r²SCAN": [194, 99], "PBEsol": [198, 96], "LDA": [223, 103], "HSE06": [192, 98]}, "gap_eV": {"r²SCAN+rVV10": 4.29, "r²SCAN": 4.36, "PBEsol": 3.84, "LDA": 3.81, "HSE06": 5.49}, "lattice_constants_A": {"r²SCAN+rVV10": [5.223, 4.993, 5.038], "r²SCAN": [5.245, 5.005, 5.053], "PBEsol": [5.219, 4.994, 5.036], "LDA": [5.168, 4.954, 4.992], "HSE06": [5.245, 5.008, 5.055]}, "what_explains_them_in_r²SCAN+rVV10": {"volume_per_cation_site_A3": 32.85, "density_g_per_cm3": 10.137, "by_element": {"Al": {"coordination": 5.2, "bond_A": 1.932, "bader_charge_e": 2.59, "mean_born_charge_e": 3.37, "shift_against_O_pm_per_MV_per_cm": 0.83, "shift_against_O_pm_per_percent_of_strain": -2.39}, "Hf": {"coordination": 6.6, "bond_A": 2.124, "bader_charge_e": 2.73, "mean_born_charge_e": 5.15, "shift_against_O_pm_per_MV_per_cm": 0.81, "shift_against_O_pm_per_percent_of_strain": -1.07}, "O": {"coordination": 3.3, "bond_A": 2.11, "bader_charge_e": -1.38, "mean_born_charge_e": -2.56}}, "largest_shear_stress_that_the_held_shape_leaves_GPa": 0.7, "anions'_mean_polar_shift_A": 0.245, "vacancies'_and_guest_anions'_sites": [{"what": "anion vacancy", "bonded_sites": ["Al", "Hf", "Hf"], "nearest_dopant_A": 2.1}], "effective_polar_frequency_per_cm": 300, "ions'_part_of_the_permittivity_33": {"linear": 19.7, "between fields of ±1 MV/cm": 19.7}, "with_the_ions_clamped": {"e33_C_per_m2": 0.55, "C33_GPa": 461}, "ions'_part_of_e33_C_per_m2": {"linear": -2.24, "between strains of ±0.5%": -2.24}}}, "tetragonal (P4₂/nmc)": {"mean_static_permittivity": {"r²SCAN+rVV10": 28.7, "r²SCAN": 29.8, "PBEsol": 31.0, "LDA": 28.9, "HSE06": 29.0}, "static_permittivity's_principal_values": {"r²SCAN+rVV10": [20.9, 30.8, 34.3], "r²SCAN": [21.4, 32.3, 35.6], "PBEsol": [22.5, 33.2, 37.4], "LDA": [21.5, 30.6, 34.6], "HSE06": [21.3, 30.7, 34.8]}, "mean_optical_permittivity": {"r²SCAN+rVV10": 4.63, "r²SCAN": 4.6, "PBEsol": 5.02, "LDA": 5.04, "HSE06": 4.33}, "Hill_bulk_and_shear_moduli_GPa": {"r²SCAN+rVV10": [220, 81]}, "gap_eV": {"r²SCAN+rVV10": 4.72, "r²SCAN": 4.75, "PBEsol": 4.17, "LDA": 4.14, "HSE06": 5.92}, "lattice_constants_A": {"r²SCAN+rVV10": [5.163, 5.049, 5.05], "r²SCAN": [5.184, 5.06, 5.061], "PBEsol": [5.158, 5.048, 5.05], "LDA": [5.104, 5.007, 5.008], "HSE06": [5.18, 5.061, 5.062]}, "share_of_Hf_and_Zr_with_eight_bonds_of_those_that_vacancies_allow": {"r²SCAN+rVV10": 0.46, "r²SCAN": 0.46, "PBEsol": 0.46, "LDA": 0.5, "HSE06": 0.46}, "what_explains_them_in_r²SCAN+rVV10": {"volume_per_cation_site_A3": 32.91, "density_g_per_cm3": 10.119, "by_element": {"Al": {"coordination": 4.0, "bond_A": 1.797, "bader_charge_e": 2.58, "mean_born_charge_e": 3.09, "shift_against_O_pm_per_MV_per_cm": 0.89}, "Hf": {"coordination": 6.6, "bond_A": 2.128, "bader_charge_e": 2.73, "mean_born_charge_e": 5.17, "shift_against_O_pm_per_MV_per_cm": 1.16}, "O": {"coordination": 3.2, "bond_A": 2.101, "bader_charge_e": -1.38, "mean_born_charge_e": -2.56}}, "largest_shear_stress_that_the_held_shape_leaves_GPa": 1.3, "anions'_mean_tetragonal_shift_along_a_b_c_A": [0.3, 0.03, 0.02], "vacancies'_and_guest_anions'_sites": [{"what": "anion vacancy", "bonded_sites": ["Al", "Hf", "Hf", "Hf"], "nearest_dopant_A": 2.1}], "effective_polar_frequency_per_cm": 252, "ions'_part_of_the_permittivity_33": {"linear": 27.7, "between fields of ±1 MV/cm": 27.7}}}, "monoclinic (P2₁/c)": {"mean_static_permittivity": {"r²SCAN+rVV10": 17.1, "r²SCAN": 17.5, "PBEsol": 18.3, "LDA": 17.5, "HSE06": 16.9}, "static_permittivity's_principal_values": {"r²SCAN+rVV10": [14.4, 18.0, 18.9], "r²SCAN": [14.8, 18.4, 19.3], "PBEsol": [15.4, 19.2, 20.5], "LDA": [14.6, 18.3, 19.7], "HSE06": [14.6, 17.7, 18.5]}, "mean_optical_permittivity": {"r²SCAN+rVV10": 4.49, "r²SCAN": 4.46, "PBEsol": 4.86, "LDA": 4.88, "HSE06": 4.19}, "Hill_bulk_and_shear_moduli_GPa": {"r²SCAN+rVV10": [202, 100]}, "gap_eV": {"r²SCAN+rVV10": 4.27, "r²SCAN": 4.32, "PBEsol": 3.82, "LDA": 3.77, "HSE06": 5.45}, "lattice_constants_A": {"r²SCAN+rVV10": [5.252, 5.085, 5.147], "r²SCAN": [5.277, 5.105, 5.149], "PBEsol": [5.259, 5.088, 5.144], "LDA": [5.21, 5.043, 5.104], "HSE06": [5.282, 5.115, 5.145]}, "what_explains_them_in_r²SCAN+rVV10": {"angles_deg": [90.0, 90.0, 99.4], "volume_per_cation_site_A3": 33.9, "density_g_per_cm3": 9.823, "by_element": {"Al": {"coordination": 5.3, "bond_A": 1.935, "bader_charge_e": 2.59, "mean_born_charge_e": 3.36, "shift_against_O_pm_per_MV_per_cm": 0.75}, "Hf": {"coordination": 6.6, "bond_A": 2.119, "bader_charge_e": 2.72, "mean_born_charge_e": 5.08, "shift_against_O_pm_per_MV_per_cm": 0.5}, "O": {"coordination": 3.4, "bond_A": 2.108, "bader_charge_e": -1.38, "mean_born_charge_e": -2.53}}, "vacancies'_and_guest_anions'_sites": [{"what": "anion vacancy", "bonded_sites": ["Al", "Hf", "Hf"], "nearest_dopant_A": 2.0}], "effective_polar_frequency_per_cm": 345, "ions'_part_of_the_permittivity_33": {"linear": 13.4, "between fields of ±1 MV/cm": 13.4}}}}, "changes": {"from": "HfO2 with Al on 6.25% of the cation sites and compensating vacancies on 1.56% of the O sites, stress-free", "the polar phase's mean static permittivity": {"r²SCAN+rVV10": -1.3, "r²SCAN": -0.9, "PBEsol": -1.3, "LDA": -1.4, "HSE06": -0.7, "methods_agree_on_the_sign": "yes"}, "the polar phase's e33, in C/m²": {"r²SCAN+rVV10": -0.22, "r²SCAN": -0.33, "PBEsol": -0.17, "LDA": -0.21, "HSE06": -0.36, "methods_agree_on_the_sign": "yes"}, "the polar phase's d33 with its plane clamped, in pm/V": {"r²SCAN+rVV10": -0.27, "r²SCAN": -0.75, "PBEsol": -0.12, "LDA": -0.52, "HSE06": -0.85, "methods_agree_on_the_sign": "yes"}, "the tetragonal phase's mean static permittivity": {"r²SCAN+rVV10": 0.0, "r²SCAN": 0.0, "PBEsol": 0.0, "LDA": 0.0, "HSE06": 0.0, "methods_agree_on_the_sign": "too close to tell", "note": "In at least one method the other case's tetragonal cell is far from its pure phase."}, "the monoclinic phase's mean static permittivity": {"r²SCAN+rVV10": 0.1, "r²SCAN": 0.2, "PBEsol": 0.5, "LDA": 0.3, "HSE06": 0.2, "methods_agree_on_the_sign": "too close to tell"}}, "r²SCAN+rVV10_structure_of_the_polar_phase": {"cell_A": [[10.446, 0.0, 0.0], [0.0, 9.985, 0.0], [0.0, 0.0, 10.077]], "fractional_positions": {"Al": "0.9963 0.9909 0.9901; 0.7163 0.7439 0.4854", "Hf": "0.9866 0.9900 0.5061; 0.0196 0.7646 0.7579; 0.0165 0.7633 0.2470; 0.9818 0.4926 0.9986; 0.9844 0.5007 0.4952; 0.0092 0.2578 0.7524; 0.0147 0.2509 0.2498; 0.7701 0.9877 0.7534; 0.7642 0.9764 0.2732; 0.7371 0.7627 0.0012; 0.7679 0.5073 0.7356; 0.7656 0.4907 0.2499; 0.7283 0.2745 0.9835; 0.7368 0.2593 0.5013; 0.4874 0.9911 0.0031; 0.4878 0.9893 0.5025; 0.5219 0.7598 0.7475; 0.5150 0.7540 0.2509; 0.4794 0.4936 0.0011; 0.4846 0.4911 0.4997; 0.5141 0.2585 0.7476; 0.5186 0.2559 0.2499; 0.2687 0.9928 0.7536; 0.2666 0.9905 0.2521; 0.2373 0.7601 0.0023; 0.2343 0.7580 0.5017; 0.2647 0.4926 0.7506; 0.2633 0.4868 0.2523; 0.2285 0.2534 0.0003; 0.2327 0.2593 0.5042", "O": "0.8731 0.8567 0.8855; 0.9014 0.8753 0.6433; 0.8576 0.8430 0.3926; 0.8929 0.8999 0.1266; 0.9350 0.5947 0.8199; 0.8153 0.6084 0.5622; 0.9354 0.5879 0.3113; 0.8180 0.5944 0.0741; 0.8610 0.3687 0.8652; 0.8862 0.3658 0.6194; 0.8656 0.3546 0.3707; 0.8780 0.3416 0.1162; 0.9198 0.1037 0.8633; 0.8237 0.1009 0.5850; 0.9264 0.0883 0.3281; 0.6199 0.8982 0.8774; 0.6457 0.8872 0.6237; 0.6153 0.8822 0.3819; 0.6413 0.8944 0.1309; 0.6856 0.6639 0.8253; 0.5709 0.6592 0.5673; 0.6817 0.6550 0.3226; 0.5657 0.6622 0.0688; 0.6127 0.3971 0.8735; 0.6346 0.3956 0.6234; 0.6159 0.3910 0.3730; 0.6305 0.3983 0.1215; 0.6808 0.1621 0.8177; 0.5685 0.1591 0.5714; 0.6843 0.1527 0.3262; 0.5911 0.1515 0.0743; 0.3702 0.8563 0.8767; 0.3887 0.8565 0.6265; 0.3654 0.8537 0.3757; 0.3900 0.8559 0.1257; 0.4359 0.5899 0.8181; 0.3182 0.5898 0.5701; 0.4310 0.5864 0.3192; 0.3136 0.5880 0.0730; 0.3613 0.3557 0.8766; 0.3834 0.3567 0.6254; 0.3662 0.3515 0.3760; 0.3832 0.3511 0.1256; 0.4337 0.0933 0.8264; 0.3205 0.0919 0.5739; 0.4376 0.0866 0.3203; 0.3230 0.0920 0.0731; 0.1162 0.9043 0.8854; 0.1429 0.8946 0.6289; 0.1137 0.8938 0.3782; 0.1454 0.8843 0.1326; 0.1873 0.6636 0.8223; 0.0680 0.6628 0.5742; 0.1796 0.6574 0.3223; 0.0632 0.6625 0.0674; 0.1109 0.3929 0.8758; 0.1331 0.3958 0.6268; 0.1153 0.3921 0.3757; 0.1292 0.3887 0.1249; 0.1787 0.1603 0.8206; 0.0677 0.1581 0.5787; 0.1812 0.1569 0.3257; 0.0628 0.1394 0.0771"}}, "notes_on_the_results": {"doubts": ["In every method the tetragonal cell has distorted with the cell's own period, and only 46 to 50% of the Hf and Zr that could have eight bonds keep them. That can halve its permittivity."]}, "run_times": ["one phase's search with PET-MAD, and its r²SCAN+rVV10 relaxations in our DFT code, 3 runs (95 atoms): 891 to 1,245 s each on 4 vCPUs (AMD EPYC).", "one phase's search with PET-MAD, and its r²SCAN+rVV10 relaxations in our DFT code, 3 runs (95 atoms): 895 to 1,422 s each on 8 vCPUs (AMD EPYC).", "r²SCAN+rVV10 relaxations and responses to fields and strains, for 3 phases, in our DFT code (95 atoms): 2,651 s on 16 vCPUs (AMD EPYC).", "the phases relaxed again in r²SCAN, in our DFT code, with steps from PET-MAD (95 atoms): 354 s on 8 vCPUs (Intel Xeon).", "r²SCAN relaxations and responses to fields and strains, for 3 phases, in our DFT code (95 atoms): 6,072 s on 16 vCPUs (Intel Xeon).", "the phases relaxed again in PBEsol, in our DFT code, with steps from PET-MAD (95 atoms): 457 s on 8 vCPUs (Intel Xeon).", "PBEsol relaxations and responses to fields and strains, for 3 phases, in our DFT code (95 atoms): 3,292 s on 16 vCPUs (Intel Xeon).", "the phases relaxed again in LDA, in our DFT code, with steps from PET-MAD (95 atoms): 308 s on 8 vCPUs (Intel Xeon).", "LDA relaxations and responses to fields and strains, for 3 phases, in our DFT code (95 atoms): 5,719 s on 16 vCPUs (Intel Xeon).", "HSE06 relaxations and responses to fields and strains, for 3 phases, in our DFT code (95 atoms): 490 s on one H100."]}